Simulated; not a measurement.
{"formula": "RbHgF5", "space_group": "C2/m", "property": "electric field gradients and quadrupole couplings", "method": {"name": "r²SCAN", "program": "dft", "known_error": "These runs use's own PAW data, which differ from the ground state's."}, "notes": ["The gradients are for atoms at rest. Vzz is the tensor's principal value of largest size. A coupling is the size of eQVzz/h, for the isotope's tabulated quadrupole moment Q (Stone, IAEA, INDC(NDS)-0833, 2021). A site's number counts its element's sites in the structure's order.", "Spin–orbit coupling is left out, which can move the gradients at and beside Hg. In our tests it moved some heavy elements' by next to nothing, and Bi's in Bi₂Se₃ by over half.", "We haven't compared a gradient at Hg with measurement, so the known error doesn't cover it.", "The remaining notes are on the crystal's structure and ground state.", "The ground state's two gaps alone don't show whether spin–orbit coupling has inverted the bands."], "caution": "The crystal's structure or ground state is in some doubt; see the notes after the results.", "structure": {"cell": {"a": 10.853, "b": 8.692, "c": 7.658, "beta": 135.24}, "sites": [["Rb", "4i", 0.2035, 0, 0.4053], ["Hg", "4e", 0.25, 0.25, 0], ["F", "4i", 0.159, 0, 0.9986], ["F", "8j", 0.0057, 0.2895, 0.7033], ["F", "8j", 0.2119, 0.308, 0.2024]], "relaxed_in": "r²SCAN", "starting_structure": "a calculated one from the Alexandria database"}, "values": {"sites": {"Rb": {"Vzz_1e21_V_per_m2": -2.95, "asymmetry": 0.61, "isotope": "87Rb", "quadrupole_coupling_size_MHz": 9.54, "highest_NQR_line_MHz": 5.06}, "Hg": {"Vzz_1e21_V_per_m2": -35.7, "asymmetry": 0.03, "Vzz_axis": "at 87° to its shortest bond (to F)", "isotope": "201Hg", "quadrupole_coupling_size_MHz": 334, "highest_NQR_line_MHz": 167}, "F1": {"Vzz_1e21_V_per_m2": 4.7, "asymmetry": 0.4}, "F2": {"Vzz_1e21_V_per_m2": 29.0, "asymmetry": 0.05}, "F3": {"Vzz_1e21_V_per_m2": 29.4, "asymmetry": 0.04}}}, "ground_state": {"method": "r²SCAN", "program": "dft", "energy_above_hull_meV_per_atom": 1, "magnetic_order": "none"}, "notes_on_the_results": {"notes": ["Among the atoms of Hg, Vzz lies along 2 different directions.", "The remaining notes are on the crystal's structure and ground state.", "In r²SCAN, a gap as narrow as this crystal's is often half the real one, or less."]}, "run_times": {"this_property": ["r²SCAN single point with electric field gradients (14 atoms, 9×9×9 k-mesh): 1.8 min on 4 vCPUs (Intel Xeon).", "r²SCAN single point with electric field gradients on a coarser k-mesh as a check (14 atoms, 7×7×7 k-mesh): 27 s on 4 vCPUs (Intel Xeon).", "Together these used 8.8 vCPU-minutes."]}}